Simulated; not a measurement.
{"formula": "Ce2U3O10", "space_group": "P-1", "property": "band gap", "method": {"name": "HSE06, without phonons or spin–orbit coupling", "program": "dft", "known_error": "We have no test on such magnets, and in our tests on four magnetic dioxides of actinides HSE06 missed the measured gap by 0.3 eV on average."}, "notes": ["The least direct gap is taken within one spin.", "HSE06 with spin–orbit coupling isn't set up here for magnets.", "Spin–orbit coupling, which is left out, splits a partly filled f shell, and may change this gap markedly.", "Coordinates of k are in the reciprocal axes of the conventional cell.", "The remaining notes are on the crystal's structure and ground state.", "The ground state's moments on uranium are the spins alone, without the orbital moments that spin–orbit coupling brings. The real moments on uranium, and their order, may be quite different, or they may vanish.", "An order of f orbitals can distort a crystal far more here than it really does.", "r²SCAN+U can choose the wrong magnetic order, or give one to a crystal that really has none."], "caution": "The crystal's structure or ground state is in some doubt; see the notes after the results.", "structure": {"cell": {"a": 5.471, "b": 6.682, "c": 6.7, "alpha": 80, "beta": 66.28, "gamma": 65.87}, "sites": [["Ce", "2i", 0.1964, 0.4012, 0.2012], ["U", "1a", 0, 0, 0], ["U", "2i", 0.4018, 0.8004, 0.3977], ["O", "2i", 0.0259, 0.0925, 0.2926], ["O", "2i", 0.168, 0.2921, 0.8926], ["O", "2i", 0.2569, 0.5105, 0.4904], ["O", "2i", 0.329, 0.7158, 0.0856], ["O", "2i", 0.4668, 0.9085, 0.6957]], "relaxed_in": "r²SCAN+U (U = 1 eV on Ce and 1 eV on uranium)", "starting_structure": "a calculated one from the Alexandria database"}, "values": {"band_gap_eV": 0.26, "gap_type": "indirect, but nearly direct", "valence_top_at": "zone-boundary point k = (0, 0.5, 0.5)", "conduction_bottom_at": "zone-boundary point k = (0, 0, 0.5)", "least_direct_gap_eV": 0.28, "least_direct_gap_at": "zone-boundary point k = (0, 0.5, 0.5)", "band_gap_with_spin_orbit_eV": null, "sizes_of_the_largest_moments_within_atomic_spheres_μB": {"U": 1.63, "Ce": 0.56}}, "ground_state": {"method": "r²SCAN+U", "program": "dft", "energy_above_hull_meV_per_atom": 6, "band_gap_eV": 0.0, "band_gap_with_spin_orbit_eV": 0.0, "magnetic_order": "ferromagnetic"}, "notes_on_the_results": {"notes": ["Both edges belong to the majority spin.", "HSE06 was started in more than one way, since it can stay in whichever state of an open shell it begins with.", "The run that is given began from a filling of the orbitals that a search in PBEsol+U had found, with a U on the d or f orbitals in its semilocal first stage alone.", "It ends 1.4 meV per atom below the state that HSE06 reaches from r²SCAN+U's moments alone, on the same structure.", "The remaining notes are on the crystal's structure and ground state.", "The crystal's relaxation began in space group C2/m with 15 atoms in the primitive cell, and didn't keep that symmetry.", "The ground state's Fermi level lies about 0.1 eV below a gap of about 0.4 eV, with 1 hole between them for every 15 atoms.", "The crystal comes out as a metal with its U, which suits insulators: a U favours moments, and an order of charges or orbitals that would open a gap can be missed."]}, "run_times": {"this_property": ["HSE06 single point with band energies, 3 runs (15 atoms, 80 k-points, spin-polarised): from 19 min to 24 min (both of those: bands at 5 k-points) on 16 vCPUs (Intel Xeon), summing to 67 min.", "PBEsol+U single point, 2 runs (15 atoms, 3×3×3 k-mesh, spin-polarised): 37 s to 2.0 min each on 4 vCPUs (Intel Xeon).", "PBEsol+U search for the lowest filling of the orbitals (15 atoms, 3×3×3 k-mesh, spin-polarised, light settings): 4.5 min on 4 vCPUs (Intel Xeon).", "Together these used 18 vCPU-hours."]}}